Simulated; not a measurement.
{"formula": "HfV2O7", "space_group": "Pa-3", "property": "Seebeck coefficient against doping and temperature", "of": {"carriers": "electrons"}, "method": {"name": "Boltzmann equation at a constant relaxation time, on r²SCAN's bands with spin–orbit coupling", "program": "The DFT code and BoltzTraP2 26.3.1", "known_error": "In our only tests with gaps over 1 eV in r²SCAN, on three oxides and TiCoSb, whose gaps reach 2.2 eV, it fell short of all 14 measured coefficients, typically by a third. Our checks add no k-points between the lines that a note describes, so a value can occasionally be off by several times what they show, above all where many bands cross near an edge, as in a supercell."}, "notes": ["Each mass is that of one parabolic band with as many electrons and the same conductivity or Seebeck coefficient.", "While one sign of carrier conducts, the coefficient depends on how the relaxation time changes with energy, and not on its length. The second set of values has scattering in proportion to the density of states, which in doped crystals missed measurements by more, nearly always falling short, and sometimes had the wrong sign.", "The highest power factor is sought among the dopings of 10¹⁷ to 10²¹ per cm³ that give the coefficient the carriers' own sign, and leave the Fermi level within 0.5 eV of the gap.", "Doping only moves the Fermi level in the static crystal's bands, which is crude at 10²¹ per cm³. Phonon drag and polarons are left out, and whether the crystal can be so doped or so heated isn't calculated.", "The remaining notes are on the crystal's structure and ground state.", "In our tests on thirteen oxides of pentavalent V, the gap in r²SCAN was from 13% narrower than the measured one to 30% wider, and more often wider."], "structure": {"cell": {"a": 8.874}, "sites": [["Hf", "4a", 0, 0, 0], ["V", "8c", 0.3854, 0.3854, 0.3854], ["O", "4b", 0.5, 0.5, 0.5], ["O", "24d", 0.0634, 0.7039, 0.4078]], "relaxed_in": "r²SCAN", "starting_structure": "a calculated one from the Materials Project"}, "values": {"net_doping_per_cm3": [1e+18, 1e+19, 1e+20, 1e+21], "seebeck_coefficient_microvolt_per_K": {"300 K": [-588, -391, -202, -65], "600 K": [-681, -483, -288, -115], "900 K": [-731, -532, -336, -149]}, "seebeck_coefficient_with_scattering_by_density_of_states_microvolt_per_K": {"300 K": [-535, -338, -153, -25], "600 K": [-622, -424, -230, -66], "900 K": [-674, -476, -280, -100]}, "conductivity_over_relaxation_time_1e18_per_ohm_m_s": {"300 K": [0.026, 0.26, 2.6, 21], "600 K": [0.023, 0.23, 2.2, 19], "900 K": [0.019, 0.19, 1.9, 17]}, "fermi_level_above_the_conduction_band_bottom_eV": {"300 K": [-0.11, -0.05, 0.02, 0.15], "600 K": [-0.28, -0.16, -0.04, 0.13], "900 K": [-0.48, -0.3, -0.12, 0.1]}, "conductivity_mass_in_electron_masses": {"300 K": [1.1, 1.1, 1.1, 1.3], "600 K": [1.2, 1.2, 1.3, 1.5], "900 K": [1.4, 1.5, 1.5, 1.7]}, "seebeck_mass_in_electron_masses": {"300 K": [2.1, 2.1, 2.1, 2.2], "600 K": [2.1, 2.1, 2.1, 2.1], "900 K": [2.1, 2.1, 2.1, 2.0]}, "highest_power_factor_over_relaxation_time_1e10_W_per_m_K2_s": {"300 K": 12, "600 K": 28, "900 K": 38}, "doping_at_that_power_factor_per_cm3": {"300 K": 3e+20, "600 K": 5e+20, "900 K": 7e+20}, "seebeck_coefficient_at_that_power_factor_microvolt_per_K": {"300 K": -134, "600 K": -157, "900 K": -172}, "gap_of_these_bands_eV": 3.04}, "ground_state": {"method": "r²SCAN", "program": "dft", "energy_above_hull_meV_per_atom": 0, "magnetic_order": "none"}, "notes_on_the_results": {"notes": ["The bands have a gap of 3.04 eV, against a gap of 3.05 eV without spin–orbit coupling.", "Within 0.3 eV of their bottom, the conduction bands have minima at Γ (one valley, shared by 3 bands).", "The sums count the calculated bands' states within 1.2 eV of the band edges, with BoltzTraP2's limit on the Fermi function's argument (fd._FD_XMAX) set to 60. For the second set, our script finds the mean squared velocity at each energy in bins of 0.005 meV, on up to eight randomly shifted k-meshes.", "BoltzTraP2 interpolated the bands from 99 k-points that symmetry leaves distinct, and misses further points near the edges by about 1 meV. The crystal's lattice planes lie up to 8.9 Å apart, so each k-point near a band edge was put on a line of 12 across the zone, at right angles to those planes. As a check, the sums were repeated with lines of half as many, with other random shifts. That changes the given tables of Seebeck coefficients and conductivities by 1% or less, with a coefficient's size taken as at least 86 μV/K and at most 500."]}, "run_times": {"this_property": ["r²SCAN+SOC single point with band energies, 2 runs (40 atoms, 3×3×3 k-mesh): 30 s (bands at 8 k-points) and 80 s (bands at 37 k-points) on 16 vCPUs (AMD EPYC).", "r²SCAN+SOC single point with band energies (40 atoms, 3×3×3 k-mesh, bands at 80 k-points): 4.8 min on 16 vCPUs (Intel Xeon).", "BoltzTraP2, band interpolation and Boltzmann transport, 2 runs (40 atoms, 36 bands): 14 s (35 irreducible k-points) and 15 s (99 irreducible k-points) on 4 vCPUs (AMD EPYC).", "BoltzTraP2, band interpolation and search for valleys (40 atoms, 36 bands, 25 irreducible k-points): 2 s on 4 vCPUs (AMD EPYC).", "Together these used 1.8 vCPU-hours."]}}